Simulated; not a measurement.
{"formula": "K3CrBr6", "space_group": "P2_1/c", "property": "electric field gradients and quadrupole couplings", "method": {"name": "r²SCAN+U+rVV10 (U = 1 eV on Cr)", "program": "dft", "known_error": "In our tests on 74 crystals, none a known magnet or with a U, 83 quadrupole couplings lay typically 10% from the measured ones, but small ones can be far off, and in four salts with nearly degenerate d orbitals Fe's Mössbauer splittings were mostly 1.6 to 3 times too large."}, "notes": ["The gradients are for atoms at rest. Vzz is the tensor's principal value of largest size. A coupling is the size of eQVzz/h, for the isotope's tabulated quadrupole moment Q (Stone, IAEA, INDC(NDS)-0833, 2021). A site's number counts its element's sites in the structure's order.", "The gradients are those of the magnetic state, whose order, uneven filling of the orbitals or slight distortion can give a site a gradient or an asymmetry that the structure's symmetry forbids. Where it makes a site's atoms differ, the largest is given. An NQR line leaves out the hyperfine field of that order, which would split it.", "The remaining notes are on the crystal's structure and ground state.", "In our tests on five chlorides and bromides, the gap in r²SCAN with a U was up to 1.5 eV too narrow.", "r²SCAN+U+rVV10 can choose the wrong magnetic order, or give one to a crystal that really has none."], "caution": "The crystal's structure or ground state is in some doubt; see the notes after the results.", "values": {"sites": {"K1": {"Vzz_1e21_V_per_m2": 0.49, "asymmetry": 0.17, "isotope": "39K", "quadrupole_coupling_size_MHz": 0.713, "highest_NQR_line_MHz": 0.358}, "K2": {"Vzz_1e21_V_per_m2": -1.0, "asymmetry": 0.58, "isotope": "39K", "quadrupole_coupling_size_MHz": 1.45, "highest_NQR_line_MHz": 0.766}, "Cr": {"Vzz_1e21_V_per_m2": 0.58, "asymmetry": 0.28, "isotope": "53Cr", "quadrupole_coupling_size_MHz": 2.11, "highest_NQR_line_MHz": 1.07}, "Br1": {"Vzz_1e21_V_per_m2": 26.0, "asymmetry": 0.13, "Vzz_axis": "towards a neighbouring Cr", "isotope": "79Br", "quadrupole_coupling_size_MHz": 194, "highest_NQR_line_MHz": 97.5}, "Br2": {"Vzz_1e21_V_per_m2": 25.5, "asymmetry": 0.03, "Vzz_axis": "towards a neighbouring Cr", "isotope": "79Br", "quadrupole_coupling_size_MHz": 190, "highest_NQR_line_MHz": 95.1}, "Br3": {"Vzz_1e21_V_per_m2": 26.4, "asymmetry": 0.14, "Vzz_axis": "towards a neighbouring Cr", "isotope": "79Br", "quadrupole_coupling_size_MHz": 197, "highest_NQR_line_MHz": 98.6}}}, "structure": {"cell": {"a": 7.347, "b": 7.973, "c": 13.052, "beta": 124.38}, "sites": [["K", "2a", 0, 0, 0], ["K", "4e", 0.2883, 0.0882, 0.7547], ["Cr", "2d", 0.5, 0, 0.5], ["Br", "4e", 0.168, 0.0302, 0.2797], ["Br", "4e", 0.2658, 0.6614, 0.0521], ["Br", "4e", 0.4039, 0.2252, 0.0571]], "relaxed_in": "r²SCAN+U+rVV10 (U = 1 eV on Cr)", "starting_structure": "a calculated one from the Alexandria database"}, "ground_state": {"method": "r²SCAN+U+rVV10", "program": "dft", "energy_above_hull_meV_per_atom": 12, "magnetic_order": "ferromagnetic", "kind_of_order_is_decided_in_this_method": false}, "notes_on_the_results": {"notes": ["By Löwdin's projections, Br1's p orbital along the axis of Vzz holds 1.71 electrons, and the two across it 1.94 each on average; Br2's p orbital along the axis of Vzz holds 1.71 electrons, and the two across it 1.94 each on average; Br3's p orbital along the axis of Vzz holds 1.71 electrons, and the two across it 1.94 each on average. These counts move charge from anions to cations, so they compare only between sites with like neighbours, and to about 0.03 electron. In our tests such counts followed large changes of a gradient, but not always those of about 10%.", "The remaining notes are on the crystal's structure and ground state.", "The magnetic order is undecided, since the lowest states are too close to rank with confidence. The spins lie 7.3 Å or more apart and hardly couple, so they would be paramagnetic at all but the lowest temperatures."]}, "run_times": {"this_property": ["r²SCAN+U+rVV10 single point with electric field gradients (20 atoms, 72 k-points, spin-polarised): 46 s on 16 vCPUs (Intel Xeon).", "r²SCAN+U+rVV10 single point (20 atoms, 72 k-points, spin-polarised): 2.0 min on 16 vCPUs (AMD EPYC).", "Together these used 45 vCPU-minutes."]}}